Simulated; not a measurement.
{"material": "amorphous Ge₁₇Se₇₄Te₉", "nominal_atomic_percent": {"Ge": 17.0, "Se": 74.0, "Te": 9.0}, "how_its_cells_were_made": "A learned potential (a NEP) cooled 6 melts of about 100 atoms (starting temperature 1200 K) at 0.7 K/ps, under 0.3 GPa, and another, PET-MAD, annealed them. VASP, in r²SCAN+rVV10 without spin, then relaxed each glass's atoms and volume at 0 K. The melts were cooled under a load, which was chosen to bring six trial glasses near their measured densities. So fast a quench leaves more disorder than a real glass has, and the composition may really crystallise or unmix.", "cell": "Number 6 of 6. One cell's values scatter about the glass's.", "atoms_in_the_cell": {"Ge": 17, "Se": 74, "Te": 9}, "structure": {"method": "A learned potential's quench, last relaxed in r²SCAN+rVV10 by our DFT code.", "cubic_cell_side_angstrom": 14.574, "positions_angstrom": {"Ge": [[5.41, 12.45, 5.97], [10.0, 4.66, 5.42], [6.99, 14.45, 11.64], [8.95, 4.22, 13.95], [3.71, 9.61, 13.26], [12.45, 2.63, 6.43], [7.06, 1.34, 0.33], [4.5, 14.15, 9.2], [9.67, 6.39, 2.27], [1.08, 10.82, 12.19], [13.96, 10.4, 4.48], [11.02, 14.18, 7.85], [9.56, 12.59, 10.0], [1.1, 13.01, 2.95], [6.46, 9.06, 5.49], [0.67, 1.27, 0.91], [14.14, 10.32, 0.91]], "Se": [[6.03, 12.72, 10.34], [12.76, 10.16, 6.58], [0.1, 3.17, 2.28], [14.27, 7.94, 0.57], [10.06, 2.95, 1.07], [3.55, 12.9, 7.43], [14.56, 1.71, 9.41], [6.8, 7.06, 6.71], [10.48, 10.16, 6.23], [8.33, 5.18, 3.83], [12.92, 4.66, 13.3], [7.03, 10.92, 6.85], [1.68, 11.05, 1.73], [2.95, 0.65, 0.99], [5.12, 4.46, 5.6], [12.95, 4.91, 10.95], [6.41, 2.05, 10.75], [11.78, 13.62, 5.63], [13.44, 7.11, 2.66], [8.7, 6.47, 0.1], [0.69, 7.45, 6.01], [1.18, 9.5, 8.73], [4.51, 11.53, 3.97], [11.82, 5.46, 1.99], [6.83, 10.98, 13.15], [12.53, 10.87, 2.6], [4.7, 6.05, 11.77], [13.01, 4.85, 7.18], [2.94, 0.2, 10.89], [8.75, 10.34, 10.04], [3.98, 9.05, 0.97], [3.44, 2.83, 5.32], [13.87, 14.21, 1.95], [5.75, 9.15, 12.11], [11.77, 6.25, 5.73], [5.68, 7.79, 8.71], [2.96, 14.47, 3.21], [5.9, 14.23, 13.76], [3.07, 11.88, 12.93], [8.9, 4.29, 7.43], [3.59, 4.2, 12.65], [0.64, 12.32, 5.15], [8.7, 13.8, 8.16], [0.07, 0.12, 7.7], [3.54, 6.27, 6.1], [9.75, 4.1, 11.74], [10.06, 12.24, 5.0], [11.01, 2.66, 4.6], [0.44, 11.36, 9.96], [14.42, 1.44, 5.76], [4.21, 9.33, 4.79], [0.24, 1.35, 13.16], [5.6, 7.37, 0.47], [10.84, 8.25, 12.54], [9.27, 13.88, 11.97], [11.88, 12.7, 9.51], [13.66, 11.38, 13.41], [11.47, 1.85, 8.44], [9.7, 8.64, 3.08], [1.02, 8.68, 4.0], [7.36, 8.9, 3.26], [9.38, 0.81, 0.37], [12.7, 2.32, 13.4], [10.49, 10.23, 13.77], [6.27, 1.59, 2.52], [1.57, 4.88, 13.5], [2.24, 2.19, 9.84], [6.71, 3.38, 13.79], [6.42, 0.0, 5.65], [8.33, 10.06, 0.11], [5.73, 1.5, 8.56], [4.06, 3.93, 1.73], [1.76, 8.56, 12.35], [0.57, 5.65, 10.36]], "Te": [[11.01, 9.2, 10.17], [3.85, 6.06, 9.17], [1.78, 5.04, 1.74], [1.61, 4.83, 5.28], [9.82, 6.47, 8.69], [5.24, 6.01, 2.61], [8.09, 5.85, 10.67], [14.03, 7.68, 9.18], [7.83, 14.38, 3.56]]}}, "density": {"method": "The volume that VASP's r²SCAN+rVV10 gave after the learned potential's quench.", "known_error": "It was about 4% under the measured density in 32 chalcogenide glasses and films.", "g_per_cm3": 4.41}, "thermal_conductivity": {"method": "Calculated by the harmonic theory of Allen and Feldman, in r²SCAN+rVV10 without spin, by our plane-wave PAW DFT code. That relaxed the cell's atoms again at its volume, to 0.003 eV/Å, and found its force constants by perturbation theory, at 300 eV and Γ. They were interpolated to 4×4×4 wavevectors. The long-ranged forces of the Born charges are left out in this cell, and the levels there are smeared by 0.05 eV. A mode's diffusivity sums its couplings to the others by the heat flux, and we gave that sum's delta function a Gaussian's standard deviation of 0.36 meV, which is four spacings of the lower half of the modes. The modes have Bose–Einstein statistics, and the structure is frozen at every temperature. Anharmonicity, the long free paths of sound waves, any electrons' heat and a film's interfaces are left out.", "known_error": "It usually reads low, and it failed its check on changes. For about 35 chalcogenide glasses and films at room temperature, it gave a median of about 0.75 of the measured value, and 0.6 to 1.15 for eight in ten. Most bulk selenides read about 0.7, as did Ge₂Sb₂Te₅, the best-measured film, while one laboratory's films and two Te-rich glasses mostly read high. It followed the changes among bulk Ge–Ga–Se glasses, but among like tellurides it did worse than assuming none. Other temperatures are unchecked, and many such glasses soften or crystallise below 600 K.", "cautions": ["Some of these results are doubtful; see the notes after them."], "at_300_k_w_per_m_k": 0.132, "along_x_y_and_z_at_300_k_w_per_m_k": [0.126, 0.116, 0.155], "by_temperature_w_per_m_k": {"100 K": 0.122, "150 K": 0.128, "200 K": 0.13, "250 K": 0.132, "300 K": 0.132, "400 K": 0.133, "500 K": 0.134, "600 K": 0.134}, "notes_on_the_results": {"cautions": ["In this cell, some interpolated modes away from Γ are imaginary, and are left out.", "Its response to a field was very uneven, or off by over 10% by the program's estimate, so it was run again without the field."]}}, "run_times": ["r²SCAN+rVV10 relaxation, perturbation theory with a field and Allen–Feldman sums in our DFT code (100 atoms): 1,114 s on 16 vCPUs (AMD EPYC).", "r²SCAN+rVV10 relaxation, perturbation theory and Allen–Feldman sums in our DFT code (100 atoms): 1,033 s on 16 vCPUs (AMD EPYC)."]}